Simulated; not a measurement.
{"formula": "Ba2ZrTiS6", "space_group": "R-3m", "property": "orbital make-up of the electronic states", "method": {"name": "r²SCAN, with Löwdin's projections of the states", "program": "our DFT code", "known_error": "In our tests on 61 crystals, our DFT code and VASP agreed within 0.05 eV on a centre and 1 point on a share nine times in ten, but another choice of orbitals often changes a share by 10 to 60% of itself, and typically moves a centre by 0.1 eV, or by 0.3 for an early metal's d and 0.7 for a metal's p."}, "notes": ["Our DFT code projects the states on free atoms' orbitals, made orthogonal by Löwdin's method, and our own script averages over energy, so counts and shares are approximate.", "A shell's centre is the mean energy of the middle 80% of its filled states, over all its element's atoms, and its marks are the means around their 10% and 90% points. Its count includes its share of the bonds, so a formally empty shell has one too.", "Energies are from the valence-band top, and states are counted down to −17 eV. A shell may have gaps between its marks, so its centre is a mean and needn't be a level. Weight in a distant band can pull a mark far out, and the centre too.", "The shares of the highest filled and the lowest empty state are means over any states that are degenerate with them. Those within 0.3 eV can differ, since a flatter band nearby can outweigh that state.", "The rest of the states lies in shells that aren't named, such as most elements' outer s, or in no orbital, as between the atoms. Most metals' empty p shells aren't projected on, so their neighbours' counts and shares take in part of that weight.", "The empty d shell of Ba is projected on for the shares, and not for the counts.", "The d shell of Ba is wide enough to take in part of the neighbours' states, so its weight in the filled states can be too high.", "These states are calculated without spin–orbit coupling, which would split Ba 5p."], "caution": "The crystal's structure or ground state is in some doubt; see the notes after the results.", "values": {"filled_shells": {"Ba 5p": {"electrons_per_atom": 6.0, "centre_eV": -12.95, "lower_mark_eV": -13.4, "upper_mark_eV": -12.1}, "Zr 4d": {"electrons_per_atom": 2.8, "centre_eV": null, "lower_mark_eV": null, "upper_mark_eV": -1.6}, "Ti 3d": {"electrons_per_atom": 2.6, "centre_eV": null, "lower_mark_eV": null, "upper_mark_eV": -1.5}, "S 3p": {"electrons_per_atom": 4.9, "centre_eV": -2.44, "lower_mark_eV": -4.1, "upper_mark_eV": -0.7}}, "shares_within_0.3_eV_of_the_valence_band_top_percent": {"S 3p": 96, "Ba 5d": 2, "Ti 3d": 1, "the rest": 1}, "shares_within_0.3_eV_of_the_conduction_band_bottom_percent": {"Ti 3d": 51, "Zr 4d": 25, "S 3p": 17, "Ba 5d": 4, "the rest": 3}, "shares_of_the_highest_filled_state_percent": {"S 3p": 99, "the rest": 1}, "shares_of_the_lowest_empty_state_percent": {"Ti 3d": 54, "Zr 4d": 31, "S 3p": 7, "Ba 5d": 5, "the rest": 3}}, "structure": {"cell": {"a": 6.932, "c": 35.149}, "sites": [["Ba", "6c", 0, 0, 0.1271], ["Ba", "6c", 0, 0, 0.2918], ["Zr", "6c", 0, 0, 0.4128], ["Ti", "3a", 0, 0, 0], ["Ti", "3b", 0, 0, 0.5], ["S", "18h", 0.1618, 0.8382, 0.0397], ["S", "18h", 0.1646, 0.8354, 0.459]], "relaxed_in": "r²SCAN", "starting_structure": "a calculated one from the Alexandria database"}, "ground_state": {"method": "r²SCAN", "program": "our DFT code", "energy_above_hull_meV_per_atom": 41, "magnetic_order": "none"}, "notes_on_the_results": {"notes": ["Part of Zr 4d lies far down, among the s bands, which pull its lower mark down to −10.9 eV, and can pull its centre too, which comes out at −3.86 eV, so neither is given as a value.", "Part of Ti 3d lies far down, among the s bands, which pull its lower mark down to −7.8 eV, and can pull its centre too, which comes out at −3.20 eV, so neither is given as a value.", "The highest energy at which Ba 5p holds most of the states is −12.54 eV, with no empty range between that and the next filled states.", "The remaining notes are on the crystal's structure and ground state.", "In r²SCAN, a gap as narrow as this crystal's is often half the real one, or less."]}, "run_times": {"this_property": ["Our DFT code, r²SCAN single point with density of states, 2 runs (20 atoms, 5×5×5 k-mesh, 10×10×10 k-mesh for the density of states): 49 to 56 s each on 16 vCPUs (AMD EPYC).", "Of these, the runs added for the analysis of the shells (methods run: r²SCAN) used 15 vCPU-minutes.", "Of these, the runs added for the analysis of the band edges (methods run: r²SCAN) used 13 vCPU-minutes.", "A calculation may also rest on runs that weren't added for it."]}}